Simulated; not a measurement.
{"what": "The passage of one Si atom through monolayer 1H-MoS₂ with no defect.", "series": ["Non-metal atoms through monolayer 1H-MoS₂ with no defect (the atom changes)", "Si atoms through openings in monolayer 1H-MoS₂ (the opening changes)", "Si atoms through sheets with no defect (the sheet changes)"], "method": "Plane-wave PAW DFT in VASP 6.6.1, with Gaussian smearing of 0.01 eV, and a correction of the energy for the cell's dipole. Structures, and every value that names no other method, are from r²SCAN+rVV10 on Γ alone, at its own lattice constant. Structures, paths and vibrations are on quicker settings (450 eV, coarser grids and softer datasets), and the values under energies are single points at 500 eV. At each minimum and top the next lower total moment was tried too. So was the next higher, if the free guest and the empty sheet have that much, if moments were opposed, or if the gap for turning a spin was under 1.2 eV. Where a low-lying state had two or more unpaired electrons on separate atoms, one start with those opposed was tried as well. The values of HSE06+D3(BJ), rev-vdW-DF2, RPBE+D3(0) are single points at those structures, from r²SCAN+rVV10's lowest spin state and any of another total within 0.4 eV, and not their own minima or saddles. D3 is added by the library dftd3, with no three-body term. Each value under energies includes the change that r²SCAN+rVV10 gave on a shifted 2×2 k-mesh. The periodic cell is neutral, with one guest, and the sheet free-standing, with no substrate or field. Spin is collinear, with no spin–orbit coupling. Energies are static, with no zero-point or thermal terms, except where they say so.", "search": "The learned potential PET-MAD-S 1.6 proposed the structures: it dropped the atom on up to ten spots of each face (or of one, where they're alike) and put it at 16 random places in the sheet, all within 2.4 Å of the cell's middle, and relaxed 12 ways through, of which 3 had their minima relaxed in DFT. The minima and tops given here were then relaxed in r²SCAN+rVV10, with every atom free and the cell fixed, by our own optimiser. A hop's images were roughly relaxed across it, each with a spring to its proposed place, and its saddle was then converged with no spring. A saddle's order was tested only in the guest's own vibrations. The atom was also dropped on any of the usual sites that those lacked in r²SCAN+rVV10 itself, and straight over the potential's best landing if that lay within the sheet and no other drop had reached it. The path is the lowest over all those hops, which may be joined through copies by symmetry. Hops that looked far lower than the highest weren't climbed. No path was tried on which the atom stays behind in place of one of the sheet's, or carries one away, so a lower route may exist.", "lab_check": "This kind missed its only measured barrier: r²SCAN+rVV10 gives 4.2 eV for H through flat graphene, four times the 1.0 eV that one lab infers for it (Sun et al., arXiv:1912.09220), perhaps of another process. H's binding to graphene is within 3% of a value inferred from its lifetime on graphite, and Si's bond in graphene's vacancy within 4% of its imaged length. Six of seven observed sites or moments are right. The exception is H on h-BN, which is seen on B in a thin film, and here rests unbonded. Nothing is checked for the chalcogenides, or for a barrier at a defect.", "known_errors": "The search can miss a lower path or minimum. Two random cases that were searched again, harder and from another seed, gave the same within 1 meV, which is too few to say how often. The cell's size is still untested for atoms. The other functionals are at the main one's lattice constant, so part of their spread is strain. In graphene and h-BN, RPBE gains about 0.8 eV for each Å by which the sheet's bonds lengthen in all, which can be most of a low barrier, and rev-vdW-DF2 a third of that. ", "definitions": "A minimum counts if the guest has pulled none of the sheet's atoms from its place, or else only where no other was found. A landing is the lowest such one that an atom dropped from that side relaxed into, which can lie within the sheet, or any lower one on the paths at over 2.1 Å from the middle on that side, if the way from there has the same top. A barrier is the path's top over that landing, so it leaves out the energy to get away again afterwards. The binding energy is the free atom's and the empty sheet's, less that of the deepest minimum that counts, which needn't lie on the path. A height is over the sheet's middle plane, as that lies about the atom.", "empty_sheet": {"cell": "Mo27S54", "lattice_constant_A": 3.176, "faces_are_alike": true, "widest_straight_channel_radius_to_the_nuclei_A": 1.83, "cell_moment_muB": 0, "gap_between_the_cells_levels_at_Γ_eV": {"r²SCAN+rVV10": 1.78, "HSE06+D3(BJ)": 2.17}}, "free_atom_moment_muB": {"r²SCAN+rVV10": 2.0, "HSE06+D3(BJ)": 2.0, "rev-vdW-DF2": 2.0, "RPBE+D3(0)": 2.0}, "outcome": "In r²SCAN+rVV10 the top lies 1.0 eV over the free atom, so a landed atom leaves the sheet more easily than it passes, unless leaving has as high a barrier, which wasn't calculated. In r²SCAN+rVV10 the cell's moment is 2 μB at the upper landing and 0 at the top, so the barrier assumes that the spin changes freely on the way.", "energies": {"barrier_from_above_eV": {"r²SCAN+rVV10": 2.51, "HSE06+D3(BJ)": 1.95, "rev-vdW-DF2": 2.59, "RPBE+D3(0)": 2.7}, "binding_energy_eV": {"r²SCAN+rVV10": 1.53, "HSE06+D3(BJ)": 1.67, "rev-vdW-DF2": 1.55, "RPBE+D3(0)": 1.58}, "top_over_the_free_atom_eV": {"r²SCAN+rVV10": 0.98, "HSE06+D3(BJ)": 0.28, "rev-vdW-DF2": 1.04, "RPBE+D3(0)": 1.12}}, "agreement": {"barrier_from_above": "The 4 functionals span 0.75 eV (30% of r²SCAN+rVV10's value), and agree on the sign.", "binding_energy": "The 4 functionals span 0.14 eV (9% of r²SCAN+rVV10's value), and agree on the sign.", "top_over_the_free_atom": "The 4 functionals span 0.84 eV (86% of r²SCAN+rVV10's value), and agree on the sign."}, "with_tighter_settings": {"about": "r²SCAN+rVV10's energies over the free guest and the empty sheet, in eV, repeated at 600 eV with a finer grid and most metals' harder datasets, both without the finer k-mesh.", "landing_from_above": {"usual": -1.532, "tighter": -1.535}, "landing_from_below": {"usual": -1.532, "tighter": -1.535}, "top_of_the_path": {"usual": 0.924, "tighter": 0.9}}, "the_guest's_vibrations_per_cm": {"about": "Harmonic, and negative where imaginary. The sheet is held still, so the top's lowest, which is taken as the one along the path, can be real. Those under about 100, or 200 for H, are within the noise.", "at_the_landing_from_above": [60, 65, 306], "at_the_top": [160, 381, 542]}, "what_zero_point_energy_would_add_to_the_barrier_eV": 0.03, "rates": {"about": "Passages a second of an atom at the upper landing, by harmonic transition-state theory with no tunnelling: the prefactor times exp(−barrier/kT). The prefactor has only the guest's own vibrations and zero-point energy, with the sheet held still and soft or imaginary modes taken as at least 50 cm⁻¹, so it's rough, by a factor of ten or more. It leaves out getting away on the far side, and the atom's leaving, pairing or etching the sheet by easier ways.", "at_25_C": {"log10_of_the_prefactor_per_s": 11.1, "log10_of_the_rate_per_s": {"r²SCAN+rVV10": -31.3, "HSE06+D3(BJ)": -21.9, "rev-vdW-DF2": -32.7, "RPBE+D3(0)": -34.5}, "spread_in_decades": 12.7}, "at_400_C": {"log10_of_the_prefactor_per_s": 11.2, "log10_of_the_rate_per_s": {"r²SCAN+rVV10": -7.6, "HSE06+D3(BJ)": -3.4, "rev-vdW-DF2": -8.2, "RPBE+D3(0)": -9.0}, "spread_in_decades": 5.6}}, "landing_from_above": {"height_A": 3.74, "nearest_neighbours_A": {"S": [2.16]}, "moment_in_the_guest's_paw_sphere_muB": 0.4, "guest_bader_charge_e": 0.55, "largest_move_of_a_sheet_atom_A": 0.03, "cell_moment_muB": {"r²SCAN+rVV10": 2.0, "HSE06+D3(BJ)": 2.0, "rev-vdW-DF2": 2.0, "RPBE+D3(0)": 2.0}, "gap_between_the_cells_levels_at_Γ_eV": {"r²SCAN+rVV10": 0.88, "HSE06+D3(BJ)": 1.2}}, "top_of_the_path": {"height_A": 0.78, "nearest_neighbours_A": {"S": [2.14, 2.22, 2.22], "Mo": [2.3, 2.32, 2.41]}, "moment_in_the_guest's_paw_sphere_muB": 0.0, "guest_bader_charge_e": 1.86, "largest_move_of_a_sheet_atom_A": 0.53, "sheet_bonds_opened": ["Mo–S from 2.41 to 3.25 Å"], "cell_moment_muB": {"r²SCAN+rVV10": 0.0, "HSE06+D3(BJ)": 2.0, "rev-vdW-DF2": 0.0, "RPBE+D3(0)": 0.0}, "largest_opposed_moments_in_the_atoms'_spheres_muB": {"r²SCAN+rVV10": [0.09, -0.19], "RPBE+D3(0)": [0.1, -0.14]}, "gap_between_the_cells_levels_at_Γ_eV": {"r²SCAN+rVV10": 0.41, "HSE06+D3(BJ)": 0.97}, "energy_of_deforming_the_sheet_alone_eV": 4.58}, "lower_minimum_with_an_atom_of_the_sheet_out_of_its_place": {"under_the_deepest_that_counts_on_the_quicker_settings_eV": 0.92, "height_A": 1.8, "from_the_axis_A": 1.83, "nearest_neighbours_A": {"S": [1.96], "Mo": [2.58, 2.59, 2.59]}, "sheet_bonds_opened": ["Mo–S from 2.41 to 4.19 Å", "Mo–S from 2.41 to 4.20 Å", "Mo–S from 2.41 to 4.20 Å"]}, "path": {"about": "From above to below, in r²SCAN+rVV10 on the quicker settings and the coarser mesh. Energies count from the landing from above, and the images' include the smearing's entropy. Images are only roughly relaxed, on springs, and can lie a few per cent over a saddle. Of two humps in a hop that mirror each other only one was climbed.", "steps": [{"minimum_eV": 0.0, "height_A": 3.74, "nearest_neighbours_A": {"S": [2.16]}}, {"hop": "climbed", "top_eV": 2.41, "images_height_A": [3.74, 3.7, 3.66, 3.6, 3.51, 3.4, 3.31, 3.31, 3.08, 2.78, 2.58, 2.43, 2.22, 2.01, 1.78, 1.5, 1.25, 1.05, 0.78, 0.83, 0.56, 0.28, 0.01], "images_eV": [0.0, 0.01, 0.06, 0.12, 0.21, 0.32, 0.39, 0.4, 0.6, 0.95, 1.16, 0.91, 0.87, 1.04, 1.47, 1.65, 1.58, 1.78, 2.41, 2.15, 1.75, 1.58, 1.53], "images_cell_moment_muB": [2.0, 2.0, 2.0, 2.0, 2.0, 2.0, 2.0, 2.0, 2.0, 2.0, 2.0, 0.0, 0.0, 0.0, 0.0, 0.0, 0.0, 0.0, 0.0, 0.0, 0.0, 0.0, 0.0], "its_dips_relaxed": [{"minimum_eV": 0.29, "height_A": 2.64, "nearest_neighbours_A": {"S": [2.16, 2.36, 2.37], "Mo": [2.72]}}, {"minimum_eV": 1.58, "height_A": 1.22, "nearest_neighbours_A": {"S": [2.05, 2.19], "Mo": [2.29, 2.38, 2.73]}}]}, {"minimum_eV": 1.53, "height_A": 0.01, "nearest_neighbours_A": {"Mo": [2.24, 2.24, 2.24]}}, {"hop": "a copy of another by symmetry", "top_eV": 2.41, "images_height_A": [-0.01, -0.28, -0.56, -0.83, -0.78, -1.05, -1.25, -1.5, -1.78, -2.01, -2.22, -2.43, -2.58, -2.78, -3.08, -3.31, -3.31, -3.4, -3.51, -3.6, -3.66, -3.7, -3.74], "images_eV": [1.53, 1.58, 1.75, 2.15, 2.41, 1.78, 1.58, 1.65, 1.47, 1.04, 0.87, 0.91, 1.16, 0.95, 0.6, 0.4, 0.39, 0.32, 0.21, 0.12, 0.06, 0.01, 0.0], "images_cell_moment_muB": [0.0, 0.0, 0.0, 0.0, 0.0, 0.0, 0.0, 0.0, 0.0, 0.0, 0.0, 0.0, 2.0, 2.0, 2.0, 2.0, 2.0, 2.0, 2.0, 2.0, 2.0, 2.0, 2.0], "its_dips_relaxed": [{"minimum_eV": 0.29, "height_A": -2.64, "nearest_neighbours_A": {"S": [2.16, 2.36, 2.37], "Mo": [2.72]}}, {"minimum_eV": 1.58, "height_A": -1.22, "nearest_neighbours_A": {"S": [2.05, 2.19], "Mo": [2.29, 2.38, 2.73]}}]}, {"minimum_eV": 0.0, "height_A": -3.74, "nearest_neighbours_A": {"S": [2.16]}}], "higher_paths_tops_eV": [2.6, 3.33]}, "structures": {"about": "Cartesian positions in Å, from r²SCAN+rVV10, of the guest and then of 24 of the sheet's atoms about its way.", "cell": [[14.29, 8.25, 0.0], [-14.29, 8.25, 0.0], [0.0, 0.0, 17.0]], "empty": ["Mo 3.17 1.83 0.00", "Mo 0.00 1.83 0.00", "S 1.59 0.92 1.56", "S 1.59 0.92 -1.56", "S 0.00 3.67 1.56", "S 0.00 3.67 -1.56", "Mo -3.18 -3.67 0.00", "S -1.59 -4.58 1.56", "S -1.59 -4.58 -1.56", "Mo 0.00 -3.67 0.00", "S 1.59 -4.58 1.56", "S 1.59 -4.58 -1.56", "Mo -1.59 -0.92 0.00", "S 0.00 -1.83 1.56", "S 0.00 -1.83 -1.56", "Mo 3.18 -3.67 0.00", "Mo 1.59 -0.92 0.00", "S 3.18 -1.83 1.56", "S 3.18 -1.83 -1.56", "S -3.18 -1.83 1.56", "S -3.18 -1.83 -1.56", "Mo -3.18 1.83 0.00", "S -1.59 0.92 1.56", "S -1.59 0.92 -1.56"], "landing_from_above": ["Si -0.01 -1.81 3.73", "Mo 3.18 1.84 0.00", "Mo 0.00 1.83 0.00", "S 1.59 0.92 1.56", "S 1.59 0.92 -1.57", "S 0.00 3.66 1.56", "S 0.00 3.67 -1.56", "Mo -3.17 -3.66 0.00", "S -1.59 -4.59 1.56", "S -1.59 -4.59 -1.57", "Mo 0.00 -3.69 -0.01", "S 1.59 -4.59 1.56", "S 1.59 -4.59 -1.56", "Mo -1.61 -0.90 -0.01", "S 0.00 -1.83 1.57", "S 0.00 -1.83 -1.54", "Mo 3.17 -3.67 0.00", "Mo 1.61 -0.90 -0.01", "S 3.18 -1.83 1.56", "S 3.18 -1.84 -1.57", "S -3.18 -1.83 1.56", "S -3.18 -1.84 -1.57", "Mo -3.18 1.84 0.00", "S -1.59 0.92 1.56", "S -1.59 0.92 -1.57"], "top_of_the_path": ["Si -0.02 -0.19 0.88", "Mo 3.19 1.83 0.06", "Mo -0.04 2.09 0.10", "S 1.66 0.98 1.75", "S 1.54 0.85 -1.34", "S -0.02 3.85 1.66", "S -0.01 3.73 -1.60", "Mo -3.22 -3.65 -0.02", "S -1.63 -4.58 1.58", "S -1.53 -4.52 -1.51", "Mo 0.02 -3.68 0.13", "S 1.67 -4.64 1.60", "S 1.58 -4.53 -1.50", "Mo -2.02 -0.94 -0.04", "S 0.31 -2.00 1.95", "S 0.00 -1.74 -1.24", "Mo 3.27 -3.70 0.03", "Mo 1.97 -1.11 0.18", "S 3.49 -1.97 1.71", "S 3.29 -1.90 -1.59", "S -3.39 -1.87 1.58", "S -3.32 -1.91 -1.73", "Mo -3.23 1.87 0.00", "S -1.72 0.98 1.71", "S -1.62 0.98 -1.50"]}, "run_times": ["r²SCAN+rVV10 relaxations of the perfect sheet's unit in VASP, at eight lattice constants (3 atoms): 1,317 s on 8 vCPUs (AMD EPYC).", "r²SCAN+rVV10 relaxation in VASP, with any trials of other spin states, 14 runs (81 to 82 atoms): 344 to 11,382 s each on 32 vCPUs (AMD EPYC, Intel Xeon).", "a search for resting places and paths, by the learned potential PET-MAD-S 1.6 (82 atoms): 1,476 s on 8 vCPUs (Intel Xeon).", "r²SCAN+rVV10 relaxation of one image across its path, in VASP, 76 runs (82 atoms): 1,122 to 9,294 s each on 16 vCPUs (AMD EPYC, Intel Xeon).", "r²SCAN+rVV10 search for a saddle in VASP, with the guest's vibrations and any trials of other spin states there, 8 runs (82 atoms): 1,562 to 14,044 s each on 32 vCPUs (AMD EPYC, Intel Xeon).", "r²SCAN+rVV10 search for the lowest crossing of two spin states, in VASP, 3 runs (82 atoms): 11,227 to 18,545 s each on 32 vCPUs (AMD EPYC, Intel Xeon).", "r²SCAN+rVV10 search for a saddle in VASP, which didn't settle, 2 runs (82 atoms): 5,028 to 5,932 s each on 32 vCPUs (AMD EPYC, Intel Xeon).", "a relaxation of a path's image in VASP, with no result as it passed its time limit: 25,204 s on 16 vCPUs (Intel Xeon).", "r²SCAN+rVV10 relaxation of one image across its path, in VASP (82 atoms): 3,457 s on 32 vCPUs (Intel Xeon).", "single points in VASP, with any trials of other spin states, by r²SCAN+rVV10, rev-vdW-DF2, RPBE+D3(0), 3 runs (81 to 82 atoms): 3,382 to 14,404 s each on 16 vCPUs (AMD EPYC, Intel Xeon).", "single points in VASP, with any trials of other spin states, by r²SCAN+rVV10, HSE06+D3(BJ), 3 runs (81 to 82 atoms): 1,816 to 9,276 s each on 32 vCPUs (AMD EPYC, Intel Xeon).", "single points in VASP, with any trials of other spin states, by r²SCAN+rVV10, 4 runs (1 to 82 atoms): 441 to 8,261 s each on 32 vCPUs (AMD EPYC, Intel Xeon).", "single points in VASP, with any trials of other spin states, by r²SCAN+rVV10 (81 atoms): 6,026 s on 16 vCPUs (Intel Xeon).", "the guest's vibrations by finite differences, in r²SCAN+rVV10, in VASP (82 atoms): 3,753 s on 16 vCPUs (AMD EPYC).", "single points in VASP, with any trials of other spin states, by r²SCAN+rVV10, rev-vdW-DF2, RPBE+D3(0) (1 atoms): 794 s on 8 vCPUs (AMD EPYC).", "single points in VASP, with any trials of other spin states, by r²SCAN+rVV10, HSE06+D3(BJ) (1 atoms): 502 s on 8 vCPUs (AMD EPYC).", "single points in VASP, with any trials of other spin states, by r²SCAN+rVV10 (1 atoms): 328 s on 8 vCPUs (AMD EPYC)."]}